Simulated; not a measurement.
{"formula": "MgB4O7", "space_group": "Cmcm", "property": "phonon spectrum", "method": {"name": "harmonic phonons by finite displacements in r²SCAN", "program": "The DFT code for the forces and phonopy 4.13 for the interpolation, with our own scripts for the force constants and sums", "known_error": "In our tests of r²SCAN on insulators without moments, the highest optical frequency at Γ, without any longitudinal shift, was typically 1.3% from the measured one (91 crystals) and the entropy at 298 K 1.2% (62), with nine in ten within about 6 and 4%, but one soft polar mode was 30% too low."}, "notes": ["The force constants are from frozen waves at 6 distinct wavevectors, on a superlattice that is at least 10 Å across.", "The LO–TO splitting is from Born charges and ε∞ found by perturbation theory with r²SCAN.", "The optical frequencies at Γ are without the shift of the longitudinal modes.", "The sums over the modes are given whether or not the crystal survives to each temperature, and leave out anharmonicity and thermal expansion.", "An instability between the calculated wavevectors could be missed, as could a weak one to a uniform strain.", "The Debye temperature is that of a Debye spectrum with the same mean frequency, and can lie far from the usual one, which rests on the sound waves.", "The dispersion's lines are in the reciprocal axes of the conventional cell, and run from Γ up to the wave that doubles the primitive cell. A point with * is interpolated, which is least sure for the lowest branches, and can make a real mode imaginary. At ζ = 0 the longitudinal modes have their shift for that direction.", "Wavevectors q are in the reciprocal axes of the conventional cell.", "The remaining notes are on the crystal's structure and ground state.", "The gap in r²SCAN is typically 20 to 30% too narrow, by our tests."], "structure": {"cell": {"a": 10.817, "b": 6.512, "c": 5.138}, "sites": [["Mg", "4c", 0, 0.2305, 0.25], ["B", "8e", 0.2968, 0, 0], ["B", "8g", 0.1174, 0.8045, 0.25], ["O", "4c", 0, 0.9181, 0.25], ["O", "8g", 0.219, 0.9761, 0.25], ["O", "16h", 0.1282, 0.3181, 0.5202]], "relaxed_in": "r²SCAN", "starting_structure": "a calculated one from the Alexandria database"}, "values": {"has_imaginary_modes": false, "highest_frequency_cm-1": 1359, "optical_frequencies_at_gamma_cm-1": [191, 215, 234, 245, 281, 296, 308, 312, 322, 334, 341, 341, 385, 395, 406, 407, 457, 458, 469, 470, 475, 495, 501, 529, 553, 555, 556, 562, 577, 582, 627, 634, 637, 639, 666, 669, 701, 715, 716, 719, 727, 729, 743, 745, 772, 791, 796, 808, 877, 894, 924, 943, 968, 982, 1015, 1021, 1040, 1071, 1079, 1086, 1090, 1099, 1145, 1146, 1151, 1179, 1184, 1192, 1202], "highest_longitudinal_frequency_at_gamma_cm-1": 1359, "frequencies_at_zone_boundary_cm-1": {"q = (1, 0, 0)": [149, 174, 209, 221, 225, 248, 249, 269, 280, 283, 291, 292, 315, 319, 346, 349, 383, 403, 415, 434, 455, 460, 474, 519, 522, 529, 537, 538, 539, 546, 576, 592, 604, 605, 609, 613, 613, 643, 647, 674, 692, 710, 712, 721, 733, 767, 787, 799, 830, 859, 864, 876, 911, 973, 986, 992, 1003, 1007, 1009, 1018, 1042, 1043, 1072, 1118, 1137, 1140, 1164, 1168, 1172, 1176, 1219, 1300], "q = (1/2, 1/2, 0)": [168, 170, 182, 183, 237, 248, 251, 258, 274, 294, 300, 311, 331, 336, 344, 350, 362, 366, 404, 422, 471, 480, 486, 488, 493, 521, 530, 533, 540, 574, 577, 585, 595, 614, 625, 627, 638, 646, 660, 682, 714, 719, 729, 744, 744, 751, 781, 802, 811, 835, 838, 880, 914, 935, 949, 960, 986, 1015, 1021, 1039, 1049, 1058, 1109, 1109, 1116, 1122, 1152, 1153, 1169, 1179, 1263, 1322], "q = (0, 0, 1/2)": [204, 204, 210, 210, 243, 243, 269, 269, 273, 273, 304, 304, 318, 318, 385, 385, 414, 414, 440, 440, 460, 460, 463, 463, 509, 509, 515, 515, 564, 564, 599, 599, 629, 629, 648, 648, 653, 653, 674, 674, 722, 722, 732, 732, 750, 750, 794, 794, 816, 816, 844, 844, 875, 875, 941, 941, 970, 970, 1029, 1029, 1090, 1090, 1116, 1116, 1126, 1126, 1145, 1145, 1185, 1185, 1264, 1264], "q = (1/2, 1/2, 1/2)": [220, 220, 228, 228, 247, 247, 274, 274, 281, 281, 301, 301, 322, 322, 351, 351, 412, 412, 427, 427, 469, 469, 481, 481, 504, 504, 524, 524, 549, 549, 607, 607, 621, 621, 641, 641, 654, 654, 672, 672, 687, 687, 737, 737, 766, 766, 773, 773, 830, 830, 862, 862, 919, 919, 947, 947, 971, 971, 1020, 1020, 1055, 1055, 1106, 1106, 1109, 1109, 1129, 1129, 1221, 1221, 1274, 1274], "q = (1, 0, 1/2)": [226, 226, 236, 236, 247, 247, 254, 254, 279, 279, 320, 320, 328, 328, 372, 372, 412, 412, 438, 438, 446, 446, 484, 484, 486, 486, 523, 523, 562, 562, 589, 589, 627, 627, 639, 639, 643, 643, 663, 663, 692, 692, 706, 706, 767, 767, 828, 828, 843, 843, 855, 855, 911, 911, 948, 948, 995, 995, 1002, 1002, 1018, 1018, 1079, 1079, 1143, 1143, 1198, 1198, 1224, 1224, 1228, 1228]}, "dispersion_cm-1": {"(ζ, 0, 0)": {"ζ = 0": [0, 0, 0, 191, 215, 234, 245, 281, 296, 308, 312, 322, 341, 341, 363, 385, 395, 406, 407, 457, 466, 469, 470, 475, 495, 501, 529, 553, 555, 556, 562, 577, 582, 627, 634, 637, 639, 666, 700, 701, 715, 716, 719, 729, 732, 743, 745, 772, 791, 796, 824, 894, 924, 943, 968, 982, 1015, 1021, 1040, 1063, 1071, 1086, 1090, 1099, 1101, 1145, 1146, 1151, 1179, 1184, 1202, 1269], "ζ = 1/2*": [92, 100, 173, 213, 216, 241, 242, 267, 282, 297, 310, 316, 321, 322, 342, 364, 392, 400, 426, 456, 460, 463, 471, 505, 510, 521, 522, 539, 543, 549, 584, 589, 596, 600, 615, 621, 642, 646, 659, 696, 705, 707, 714, 716, 731, 770, 792, 794, 809, 811, 833, 893, 925, 949, 976, 980, 1012, 1018, 1019, 1041, 1061, 1064, 1079, 1105, 1127, 1138, 1156, 1163, 1180, 1181, 1206, 1288], "ζ = 1": [149, 174, 209, 221, 225, 248, 249, 269, 280, 283, 291, 292, 315, 319, 346, 349, 383, 403, 415, 434, 455, 460, 474, 519, 522, 529, 537, 538, 539, 546, 576, 592, 604, 605, 609, 613, 613, 643, 647, 674, 692, 710, 712, 721, 733, 767, 787, 799, 830, 859, 864, 876, 911, 973, 986, 992, 1003, 1007, 1009, 1018, 1042, 1043, 1072, 1118, 1137, 1140, 1164, 1168, 1172, 1176, 1219, 1300]}, "(0, ζ, 0)": {"ζ = 0": [0, 0, 0, 191, 215, 234, 245, 281, 308, 312, 322, 322, 334, 341, 341, 385, 395, 406, 408, 457, 458, 469, 470, 475, 495, 501, 529, 554, 555, 556, 562, 577, 582, 627, 637, 637, 639, 666, 669, 701, 716, 719, 727, 729, 741, 743, 772, 774, 791, 808, 866, 877, 894, 924, 943, 968, 982, 1015, 1021, 1040, 1079, 1080, 1086, 1090, 1104, 1146, 1151, 1179, 1184, 1192, 1202, 1359], "ζ = 1/2*": [151, 157, 203, 215, 226, 236, 245, 251, 290, 294, 298, 313, 323, 337, 342, 354, 364, 368, 417, 418, 448, 458, 477, 501, 515, 522, 523, 540, 567, 575, 576, 581, 597, 609, 618, 619, 628, 643, 672, 703, 705, 711, 722, 742, 746, 751, 771, 804, 811, 832, 872, 876, 908, 933, 935, 960, 987, 1015, 1021, 1045, 1051, 1065, 1093, 1107, 1108, 1128, 1137, 1161, 1184, 1195, 1238, 1334], "ζ = 1": [149, 174, 209, 221, 225, 248, 249, 269, 280, 283, 291, 292, 315, 319, 346, 349, 383, 403, 415, 434, 455, 460, 474, 519, 522, 529, 537, 538, 539, 546, 576, 592, 604, 605, 609, 613, 613, 643, 647, 674, 692, 710, 712, 721, 733, 767, 787, 799, 830, 859, 864, 876, 911, 973, 986, 992, 1003, 1007, 1009, 1018, 1042, 1043, 1072, 1118, 1137, 1140, 1164, 1168, 1172, 1176, 1219, 1300]}, "(0, 0, ζ)": {"ζ = 0": [0, 0, 0, 191, 215, 234, 278, 281, 296, 312, 314, 322, 334, 341, 341, 385, 398, 406, 407, 457, 458, 469, 470, 475, 495, 501, 529, 553, 555, 556, 562, 582, 583, 634, 637, 639, 650, 666, 669, 701, 715, 716, 727, 729, 743, 745, 772, 791, 796, 808, 826, 877, 894, 924, 943, 968, 982, 1015, 1040, 1043, 1071, 1079, 1086, 1099, 1145, 1146, 1151, 1179, 1184, 1192, 1202, 1291], "ζ = 1/4*": [106, 111, 175, 213, 234, 262, 265, 270, 293, 293, 308, 312, 321, 326, 333, 385, 425, 428, 433, 444, 445, 454, 469, 477, 496, 503, 534, 538, 539, 552, 590, 597, 612, 628, 638, 647, 654, 661, 672, 692, 705, 721, 726, 740, 743, 748, 780, 784, 809, 821, 830, 861, 877, 926, 932, 946, 969, 996, 1046, 1053, 1070, 1075, 1090, 1097, 1134, 1143, 1162, 1173, 1183, 1185, 1221, 1286], "ζ = 1/2": [204, 204, 210, 210, 243, 243, 269, 269, 273, 273, 304, 304, 318, 318, 385, 385, 414, 414, 440, 440, 460, 460, 463, 463, 509, 509, 515, 515, 564, 564, 599, 599, 629, 629, 648, 648, 653, 653, 674, 674, 722, 722, 732, 732, 750, 750, 794, 794, 816, 816, 844, 844, 875, 875, 941, 941, 970, 970, 1029, 1029, 1090, 1090, 1116, 1116, 1126, 1126, 1145, 1145, 1185, 1185, 1264, 1264]}}, "density_of_states": {"bin_width_cm-1": 100, "percent_of_modes": [0, 2, 12, 9, 10, 10, 12, 9, 7, 7, 8, 8, 4, 0]}, "mean_frequency_cm-1": 670, "mean_frequency_by_element_cm-1": {"Mg": 324, "B": 847, "O": 618}, "debye_temperature_of_the_mean_frequency_K": 1285, "widest_gap_cm-1": 0, "zero_point_energy_meV_per_atom": 124.6, "vibrational_free_energy_meV_per_atom": {"50 K": 125, "100 K": 124, "200 K": 122, "298 K": 116, "600 K": 73, "1000 K": -31}, "vibrational_entropy_J_per_K_mol_atoms": {"50 K": 0.1, "100 K": 0.8, "200 K": 3.9, "298 K": 7.9, "600 K": 19.2, "1000 K": 30.2}, "isochoric_heat_capacity_J_per_K_mol_atoms": {"50 K": 0.3, "100 K": 2.2, "200 K": 7.5, "298 K": 12.2, "600 K": 19.8, "1000 K": 22.8}, "isochoric_specific_heat_at_298_K_J_per_g_K": 0.814, "mean_on_site_force_constant_N_per_m": {"Mg": 173, "B": 512, "O": 431}, "rms_displacement_along_one_axis_at_298_K_Å": {"Mg": 0.066, "B": 0.057, "O": 0.059}, "rms_displacement_along_one_axis_at_0_K_Å": {"Mg": 0.049, "B": 0.048, "O": 0.047}, "rms_displacement_by_axis_at_298_K_Å": {"Mg": {"a": 0.067, "b": 0.069, "c": 0.064}, "B": {"a": 0.058, "b": 0.058, "c": 0.057}, "O": {"a": 0.06, "b": 0.06, "c": 0.058}}}, "ground_state": {"method": "r²SCAN", "program": "dft", "energy_above_hull_meV_per_atom": 21, "magnetic_order": "none"}, "notes_on_the_results": {"notes": ["The zone's boundary is listed only where a wave doubles the cell. The softest mode there has 74% of its kinetic energy on O and 24% on B, and moves the atoms mostly along b.", "The spectrum has no gap wider than 6 cm⁻¹.", "The remaining notes are on the crystal's structure and ground state.", "The crystal lies 21 meV per atom above another structure of this formula, one from the Materials Project in space group Pbca."]}, "run_times": {"this_property": ["r²SCAN single point, 23 runs (24 atoms, 64 k-points): 6 to 22 s each on 4 vCPUs, summing to 6.1 min.", "r²SCAN single point, 71 runs (48 atoms, 32 k-points): 10 to 47 s each on 16 vCPUs, summing to 16 min.", "r²SCAN DFPT permittivity and Born charges with their ground state (24 atoms, 75 k-points, further k-points of its own for the field's response): 10 s on 16 vCPUs (AMD EPYC).", "phonopy, phonon spectrum and thermal properties from given force constants (24 atoms): 6 s on 4 vCPUs (AMD EPYC).", "phonopy, phonon density of states from given force constants (24 atoms): 3 s on 4 vCPUs (AMD EPYC).", "phonopy, phonon dispersion from given force constants (24 atoms): 2 s on 4 vCPUs (AMD EPYC).", "Together these used 4.8 vCPU-hours."]}}